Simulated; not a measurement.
{"formula": "ZnIn4", "space_group": "I4/mmm", "property": "optical response and colour of a metal", "method": {"name": "r²SCAN", "program": "dft", "known_error": "In our tests on 21 metals, its reflectance near 633 nm missed the measured one by 4 percentage points in the median, but by 19 to 28 in copper, TiN and AuAl₂, and in an earlier test by 38 in VN."}, "notes": ["The spectrum is that of independent particles, without local fields or spin–orbit coupling. The free electrons' damping isn't calculated, but taken as 0.1 eV. The transitions between bands are smeared by 0.1 eV, and their lifetimes, which would smooth peaks and dips, are left out.", "A reflectance is a flat surface's at normal incidence, and the colour is that of its mirror reflection in daylight. They and ε are means over polarisations. The film is free-standing and has that mean ε, and the sunlight is AM1.5G. The sphere is far smaller than the wavelength, and a value for a range is a mean over photon energy.", "The lowest plasmon is taken as the first energy at which ε₁ rises through zero with an ε₂ under 2, or under 5 if that zero is sharp. The strongest peak of energy loss can lie far higher. Over 8 eV ε₁ often grazes zero, so the plasmon can be many eV wide, and another zero could have counted. Its energy hasn't been tested against measurement."], "structure": {"cell": {"a": 3.242, "c": 22.743}, "sites": [["Zn", "2a", 0, 0, 0], ["In", "4e", 0, 0, 0.1947], ["In", "4e", 0, 0, 0.4152]], "relaxed_in": "r²SCAN", "starting_structure": "a calculated one from the Alexandria database"}, "values": {"unscreened_plasma_energy_of_free_electrons_eV": 10.09, "least_unscreened_plasma_energy_over_polarisations_eV": 9.7, "polarisation_of_plasmon_and_onset": "none, as they are those of the mean ε", "lowest_plasmon_eV": 11.15, "interband_onset_eV": null, "reflectance_percent": {"450 nm": 92, "550 nm": 92, "633 nm": 92, "650 nm": 92}, "permittivity_at_633_nm": {"ε1": -44, "ε2": 13}, "interband_ε2": {"0.5 eV": 76, "0.75 eV": 82, "1 eV": 62, "1.25 eV": 37, "1.5 eV": 31, "2 eV": 12, "3 eV": 3.4, "5 eV": 0.76}, "plasmonic_quality_−ε1/ε2_at_633_nm": 3.3, "colour_CIELAB": {"L*": 97, "a*": 0, "b*": 0, "C*": 0}, "sunlight_absorbed_by_an_opaque_piece_percent": 8, "daylight_through_a_10_nm_film_percent": 14, "width_of_hyperbolic_range_eV": 0.0, "absorption_of_a_small_sphere_in_water_um2_per_um3": {"400 to 700 nm": 2.9, "700 to 1350 nm": 0.79}, "mean_interband_ε2_from_800_to_2500_nm": 56}, "ground_state": {"method": "r²SCAN", "program": "dft", "energy_above_hull_meV_per_atom": 71, "magnetic_order": "none"}, "notes_on_the_results": {"notes": ["The free electrons' plasma energy is 10.09 eV (10.3 across c and 9.7 along c). With the transitions between bands, the lowest plasmon lies at 11.15 eV, where the mean ε₁ rises through zero and ε₂, with the free electrons' part, is 0.15.", "The mean ε₂ of the transitions between bands is already over 1 at 0.3 eV, the lowest energy that is looked at, so no onset is given. But it falls under 1 higher up. Counting only energies below 5 eV, it stays there longest from 4.52 eV, and that stretch lasts up to 20 eV, as far as is looked. A clear window, in which it stays under 1 just above the plasmon, is looked for only where the plasmon lies under 5 eV.", "The absorption of a small sphere of it in water has no strong, clear peak between 0.5 and 5 eV, but rises to 66 μm² per μm³ by 5 eV. The sphere's plasmon needs ε₁ near −3.5 and a small ε₂.", "The remaining notes are on the crystal's structure and ground state.", "The crystal's relaxation began in space group Fmmm with 5 atoms in the primitive cell, and ended within 0.03 Å of the higher symmetry of space group I4/mmm."]}, "run_times": {"this_property": ["r²SCAN single point with independent-particle optics (5 atoms, 495 k-points, 69 bands, k·p interpolation between the k-points): 75 s on 4 vCPUs (AMD EPYC)."]}}